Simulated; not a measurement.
{"formula": "NiInTe2", "space_group": "I-42d", "property": "electric field gradients and quadrupole couplings", "method": {"name": "r²SCAN+rVV10", "program": "our DFT code", "known_error": "In our tests on 74 crystals, none a known magnet or with a U, 83 quadrupole couplings lay typically 10% from the measured ones, but small ones can be far off, and in four salts with nearly degenerate d orbitals Fe's Mössbauer splittings were mostly 1.6 to 3 times too large."}, "notes": ["The gradients are for atoms at rest. Vzz is the tensor's principal value of largest size. A coupling is the size of eQVzz/h, for the isotope's tabulated quadrupole moment Q (Stone, IAEA, INDC(NDS)-0833, 2021).", "Spin–orbit coupling is left out, which can move the gradients at and beside In and Te. In our tests it moved some heavy elements' by next to nothing, and Bi's in Bi₂Se₃ by over half.", "The gradient at Ni is less sure than the known error says. In our repeats of gradients over 0.3 × 10²¹ V/m² that passed our other checks, our DFT code's and VASP's sizes differed by over a quarter at 17 of 48 sites of Ni and 12 of 44 of Ir, against 4% of all others.", "The gradients are those of the magnetic state, whose order, uneven filling of the orbitals or slight distortion can give a site a gradient or an asymmetry that the structure's symmetry forbids. Where it makes a site's atoms differ, the largest is given. An NQR line leaves out the hyperfine field of that order, which would split it."], "caution": "Some of these results are doubtful; see the notes after them.", "values": {"sites": {"Ni": {"Vzz_1e21_V_per_m2": -0.91, "asymmetry": 0.0, "isotope": "61Ni", "quadrupole_coupling_size_MHz": 3.56, "highest_NQR_line_MHz": 1.78}, "In": {"Vzz_1e21_V_per_m2": 1.93, "asymmetry": 0.0, "Vzz_axis": "along c", "isotope": "115In", "quadrupole_coupling_size_MHz": 36.0, "highest_NQR_line_MHz": 6.01}, "Te": {"Vzz_1e21_V_per_m2": -20.7, "asymmetry": 0.45}}}, "structure": {"cell": {"a": 6.157, "c": 12.063}, "sites": [["Ni", "4a", 0, 0, 0], ["In", "4b", 0, 0, 0.5], ["Te", "8d", 0.1989, 0.25, 0.125]], "relaxed_in": "r²SCAN+rVV10", "starting_structure": "a calculated one from the Alexandria database"}, "ground_state": {"method": "r²SCAN+rVV10", "program": "our DFT code", "energy_above_hull_meV_per_atom": 98, "magnetic_order": "ferromagnetic"}, "notes_on_the_results": {"notes": ["By Löwdin's projections, In's p orbital along the axis of Vzz holds 0.56 electrons, and the two across it 0.58 each on average. These counts move charge from anions to cations, so they compare only between sites with like neighbours, and to about 0.03 electron. In our tests an imbalance of under 0.2 electron followed the gradient poorly.", "At Ni and Te, a coarser mesh of k-points may change the gradient by up to a quarter, or by 0.04 × 10²¹ V/m² where it is small.", "The remaining notes are on the crystal's structure and ground state.", "DFT often gives a metal weak moments that the real one lacks, so this one's may not be real."]}, "run_times": {"this_property": ["Our DFT code, r²SCAN+rVV10 single point with electric field gradients, 2 runs (8 atoms, spin-polarised): 76 s (864 k-points) and 1.7 min (2,025 k-points) on 16 vCPUs (AMD EPYC).", "Our DFT code, r²SCAN+rVV10 single point (8 atoms, 8×8×8 k-mesh, spin-polarised): 59 s on 16 vCPUs (AMD EPYC).", "Together these used 63 vCPU-minutes."]}}